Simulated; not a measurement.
{"formula": "Ba2RhGa3", "space_group": "P6_3/mmc", "property": "Bader charges", "method": {"name": "r²SCAN, with Bader's analysis of the density", "program": "our DFT code", "known_error": "In our tests on over 100 crystals, our DFT code's and VASP's mean charges of an element differed by 0.01 e in the median, and by about 0.3 e at most, in perchlorates, where our DFT code's match a calculation with all the electrons."}, "notes": ["A Bader charge is not an oxidation state: in a salt it's usually smaller, and in an alloy it also counts how the atoms share the space.", "Our own script averages the atoms' charges, and gives any maximum of the density on a bond between two like atoms of a non-metal or metalloid to those atoms.", "Electrons between the atoms, as in an electride, count as an atom's unless the density has a maximum there."], "structure": {"cell": {"a": 6.231, "c": 8.752}, "sites": [["Ba", "4f", "1/3", "2/3", 0.0432], ["Rh", "2a", 0, 0, 0], ["Ga", "6h", 0.8606, 0.7212, 0.25]], "relaxed_in": "r²SCAN", "starting_structure": "a calculated one from the Alexandria database"}, "values": {"mean_charges_e": {"Ba": 1.11, "Rh": -1.02, "Ga": -0.4}, "mean_basin_volumes_Å3": {"Ba": 26.7, "Rh": 24.1, "Ga": 23.2}}, "ground_state": {"method": "r²SCAN", "program": "our DFT code", "energy_above_hull_meV_per_atom": 90, "magnetic_order": "none"}, "run_times": {"this_property": ["Our DFT code, r²SCAN single point with Bader charges (12 atoms, 384 k-points): 34 s on 4 vCPUs (AMD EPYC)."]}}